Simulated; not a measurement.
{"fragment": "SiH3SiHSiH3", "formula": "Si3H7", "covered_by": "iPr-dad*, 1 in the cell, or 0.6 a nm²", "abbreviations": {"iPr-dad": "1,4-diisopropyl-1,4-diazabutadiene, C8H16N2"}, "face": "NiSi(111)", "about": "Part of a network of reactions for the thermal atomic layer deposition of NiSi on itself. The slab was cut from the crystal at rev-vdW-DF2's lattice (a = 5.156, b = 3.364, c = 5.600 Å), and is 8.2 Å thick, with its lowest 57% of atoms held and Ni and Si outermost. In rev-vdW-DF2 it had the lowest surface energy, by only 1 to 3%, of 39 endings of 9 low-index faces that aren't polar, each in its smallest cell, at chemical potentials midway between those of the film's equilibria with its two neighbouring solids. In rev-vdW-DF2's tests of this slab with Cl, CO and an adatom, a finer k-mesh than the energies' moved an energy of adsorption by up to 0.01 eV (0.8%), a wider cell (where the site was the same) by 0.009 eV (0.7%), and more held layers by 0.03 eV (2.3%), where the percentages are of those energies' mean size.", "method": "Plane-wave PAW DFT in our DFT code. rev-vdW-DF2 made the structures and vibrations, from starts that learned potentials proposed, and r²SCAN+rVV10, optB88-vdW and RPBE are single points on those structures. optB88-vdW is close kin to rev-vdW-DF2, so their agreement shows little. RPBE has no dispersion, so it binds large fragments too weakly, to the slab and to each other. A star marks what is adsorbed. Energies are electronic, with no zero-point energy unless they say so. PET-MAD ran with D3 dispersion. The slab is Ni56Si64, with its lowest 68 atoms held, in a cell of 1.54 nm² by 27.5 Å, with a dipole correction. Its k-mesh is 2×2 shifted for structures and 3×3 shifted for energies, which are extrapolated from a Gaussian smearing of 0.2 eV. Each energy had a search for lower electronic states. rev-vdW-DF2's also tested for a magnet, and the other methods have spin only where it found one. In a bond or a structure the slab's atoms are marked (s) and the layer's (l), and z is from the slab's highest atom under the layer alone. Atoms count as bonded within 1.22 times the sum of their covalent radii plus 0.1 Å, and hollows of different stacking aren't told apart. Wavenumbers are with the slab held still, so by the reduced mass the stretch of a bond to one of its atoms is too low, by up to about half where that atom is much the lighter. The layer is held still too, so the stretch of a heavy atom's bond to one of its light atoms can be several times too low. The layer's copies are spectators, and whatever the equation names is added to them. Every structure has that same count, which stay whole on the slab but are arranged anew, and its energy is taken against the layer alone, as its own search arranged it, which needn't be the lowest way. What is added can squeeze the spectators into the rest of a small cell, which can cost more than on a wide face at this coverage. Only a metal atom that is added, bare or in a complex, may bond to spectators, and not if one of its ligands is their like. Any other bond to one counts as another species, and so as another step. Whether such a layer would form, or last at a process's temperature, isn't tested here.", "the_layer_alone_in_rev-vdW-DF2": {"copies_by_their_bonds": {"C to 1 Si; N to 1 Si (×2)": 1}}, "known_errors": ["Against 9 binding energies of H, O and small molecules on Ru, Rh and Ir, derived from measurements, the mean absolute error was 0.33 eV (29% of the mean size) in rev-vdW-DF2, 0.49 (43%) in r²SCAN+rVV10, 0.33 (29%) in optB88-vdW and 0.29 (25%) in RPBE. In rev-vdW-DF2, all of them were too strong. RPBE's error is mostly that of NH₃ and two alkanes, which it binds too weakly or not at all. In rev-vdW-DF2, 7 differences between them of over 0.2 eV (0.61 on average) were 25% off, and 100% had the right sign. So rev-vdW-DF2 missed our pass mark (0.2 eV and 25%, with differences under 50% off and 85% right in sign). Trends between faces are barely tested. No measured case had a halogen, a precursor or a large ligand, or was on Mo or a compound.", "That check is of clean faces. Among spectators only two values were checked, water's binding among O on Ru and CO's barrier to burning among O on Rh (with 0.44 of a layer, against the measured 0.5), and the mean absolute error was 0.18 eV (20% of the mean size) in rev-vdW-DF2, 0.33 (37%) in r²SCAN+rVV10, 0.18 (21%) in optB88-vdW and 0.27 (30%) in RPBE. These are too few for a pass.", "A lower arrangement may exist. A fragment that is no step's reactant has seldom had such a start.", "Of 161 random states and tops on covered faces, a search twice as long from another seed found one lower by over 0.1 eV for 29 (18%), by 1.12 eV at most, and only a higher one for 25. It found one for 1 of the 2 that had none.", "In 14 random cases with no spin in the narrower cells, VASP's r²SCAN+rVV10 gave the saddles' heights over their two ends within 0.008 eV of this program's on average (1.0% of their mean size), and 0.04 eV at worst."], "search": "The learned potential PET-MAD relaxed 64 starts, and then 32 changes to the lowest. Some were set aside, as it broke up (3 starts). Another learned potential relaxed the lowest again. DFT relaxed 4 of the proposed structures.", "reaction": "3 SiH4(g) → SiH3SiHSiH3* + 2.5 H2(g)", "its_energy_eV": {"covered": {"rev-vdW-DF2": -1.21, "r²SCAN+rVV10": -1.26, "optB88-vdW": -1.28, "RPBE": -0.26, "range": "1.02 eV, 102% of their mean size (0.07 eV without RPBE)", "signs": "agree"}, "clean": {"rev-vdW-DF2": -1.17, "r²SCAN+rVV10": -1.23, "optB88-vdW": -1.2, "RPBE": -0.31}}, "rise_from_the_clean_face_eV": {"rev-vdW-DF2": -0.04, "r²SCAN+rVV10": -0.03, "optB88-vdW": -0.08, "RPBE": 0.05, "range": "0.13 eV, of values near zero (0.05 eV without RPBE)", "signs": "differ, but only by RPBE's"}, "in_rev-vdW-DF2": {"bonded": "Si to 1 Si", "bonded_on_the_clean_face": "Si to 1 Si", "bonds_to_the_slab_Å": {"Si5–Si(s)": [2.36]}, "own_bonds_Å": {"Si1–H2": 1.5, "Si1–H3": 1.5, "Si1–H4": 1.49, "Si1–Si5": 2.35, "Si5–H6": 1.51, "Si5–Si7": 2.35, "Si7–H8": 1.5, "Si7–H9": 1.5, "Si7–H10": 1.5}, "bader_charge_e": -0.1, "bader_charges_e": {"Si1": 1.92, "Si5": 0.65, "Si7": 1.89}, "work_function_eV": {"the_layer_alone": 3.88, "with_it": 4.05}, "wavenumbers_cm-1": "42 45 54 91 98 114 138 164 243 390 399 423 472 484 530 618 658 826 849 896 903 909 913 2072 2114 2120 2128 2142 2144 2151", "to_the_nearest_spectators_Å": ["H9–H(l) 2.41"], "structure_Å": "Si1 0.00 0.00 3.41; H2 0.67 -1.29 3.06; H3 -0.20 0.03 4.90; H4 0.90 1.13 3.04; Si5 -2.08 0.17 2.32; H6 -2.57 1.57 2.53; Si7 -3.57 -1.27 3.43; H8 -4.98 -1.14 2.95; H9 -3.14 -2.70 3.24; H10 -3.54 -0.99 4.90; Si(s) -1.77 -0.31 0.02; H(l) -1.68 -4.60 3.01"}, "notes": ["Some of the clean face's values are from a cell of another width."], "run_times": ["a search for a fragment's layers with the learned potential PET-MAD (276 atoms): 7,691 s on 16 vCPUs (AMD EPYC).", "anneals by molecular dynamics, and relaxations with a learned potential, and not DFT (146 atoms): 81 s on one shared H100.", "relaxations with a learned potential, and not DFT, 2 runs (146 to 156 atoms): 2 to 3 s each on one shared H100.", "rev-vdW-DF2 relaxation of a slab in our DFT code, 8 runs (146 to 156 atoms): 213 to 725 s each on 16 vCPUs (AMD EPYC, Intel Xeon).", "rev-vdW-DF2 single point on a slab in our DFT code, with a search for lower electronic states, 4 runs (146 to 156 atoms): 67 to 2,079 s each on 16 vCPUs (AMD EPYC, Intel Xeon).", "a search for a fragment's poses with the learned potential PET-MAD (130 atoms): 757 s on 16 vCPUs (AMD EPYC).", "a search for a fragment's poses among spectators with the learned potential PET-MAD (156 atoms): 1,000 s on 16 vCPUs (Intel Xeon).", "r²SCAN+rVV10 single point on a slab in our DFT code, with a search for lower electronic states, 2 runs (146 to 156 atoms): 491 to 570 s each on 16 vCPUs (AMD EPYC, Intel Xeon).", "optB88-vdW single point on a slab in our DFT code, with a search for lower electronic states, 2 runs (146 to 156 atoms): 91 to 128 s each on 16 vCPUs (AMD EPYC).", "RPBE single point on a slab in our DFT code, with a search for lower electronic states, 2 runs (146 to 156 atoms): 86 to 154 s each on 16 vCPUs (AMD EPYC, Intel Xeon).", "rev-vdW-DF2 force constants of an adsorbate by finite differences in our DFT code, 2 runs (156 atoms): 854 to 1,967 s each on 16 vCPUs (AMD EPYC, Intel Xeon)."]}